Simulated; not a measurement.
{"formula": "Ba3Rh(BO3)3", "space_group": "R-3", "property": "large polarons", "method": {"name": "r²SCAN, by Fröhlich's model and Feynman's solution of it, from the band masses, the Born charges and the vibrations at Γ", "program": "dft", "known_error": "In our tests on six simple semiconductors and halides, the electrons' coupling lay within 20% of the value that follows from measurements in five (listed by Devreese, arXiv:cond-mat/0004497) and was half of it in CuCl (whose measured phonon we took from memory), and holes, edges of d or f bands and compounds of Pb, Bi or Po weren't tested."}, "notes": ["Masses are in electron masses, at the polar phonons' energy from each band edge, and α is the Fröhlich coupling. The model leaves out short-range forces, which can trap a carrier whatever its α.", "The remaining notes are on the crystal's structure and ground state.", "In our tests on compounds of Rh, Ir, Pd, Pt or Au with oxygen or a halogen, the gap in r²SCAN was typically 30 to 50% narrower than HSE06's, which may itself be too wide."], "caution": "Some of these results are doubtful; see the notes after them.", "structure": {"cell": {"a": 12.573, "c": 9.276}, "sites": [["Ba", "18f", 0.0372, 0.4699, 0.3014], ["Rh", "3a", 0, 0, 0], ["Rh", "3b", 0, 0, 0.5], ["B", "18f", 0.051, 0.1758, 0.2339], ["O", "18f", 0.0135, 0.2549, 0.1863], ["O", "18f", 0.0224, 0.8854, 0.1453], ["O", "18f", 0.0452, 0.1555, 0.3822]], "relaxed_in": "r²SCAN", "starting_structure": "a guess, made by putting other elements into another crystal's structure, and relaxing or resizing it with learned potentials"}, "values": {"electron_frohlich_coupling": 6.92, "electron_polaron_binding_meV": null, "electron_polaron_mass_m_e": null, "hole_frohlich_coupling": 12.4, "hole_polaron_binding_meV": null, "hole_polaron_mass_m_e": null, "mean_longitudinal_polar_phonon_meV": 48}, "ground_state": {"method": "r²SCAN", "program": "dft", "energy_above_hull_meV_per_atom": 0, "magnetic_order": "none"}, "notes_on_the_results": {"notes": ["ε∞ is 3.79 and ε₀ is 10.4, and 1/ε∞ − 1/ε₀, as a mean over directions, is 0.168. The longitudinal polar modes that screen most lie between 21 and 160 meV. One mean stands for them only roughly.", "Electrons, at Γ: the conductivity mass is 4.5, and α uses ⟨√m⟩² = 5.0, over 2 bands. Summed over the polar modes, α is 6.92, and with a mean phonon of 47 meV the length √(ħ/2mω) is 4.0 Å. The polaron is bound by 378 meV, and its mass is 240. With the band's anisotropy, the coupling is taken to add to the polaron's mass as α = 8.77 would in a round band. The bands' mixing, which is left out, would make the polaron heavier. By direction and band, the masses run from about 1.7 to 28 or more, so one mass stands for them only roughly. The polaron's binding and mass count as no value, since so strongly coupled a carrier may well trap itself and hop, which a large polaron's model doesn't describe.", "Holes, at Γ: the conductivity mass is 8.3, and α uses ⟨√m⟩² = 16. Summed over the polar modes, α is 12.41, and with a mean phonon of 47 meV the length √(ħ/2mω) is 2.3 Å. The polaron is bound by 897 meV, and its mass is 13000. With the band's anisotropy, the coupling is taken to add to the polaron's mass as α = 17.46 would in a round band. By direction and band, the masses run from about 3.5 to 65 or more, so one mass stands for them only roughly. The polaron's binding and mass count as no value, since so strongly coupled a carrier may well trap itself and hop, which a large polaron's model doesn't describe."]}, "run_times": {"this_property": ["r²SCAN DFPT Γ-point phonons, permittivity and Born charges with their ground state (32 atoms, 54 k-points, further k-points of its own for the field's response): 93 s on 16 vCPUs (Intel Xeon).", "r²SCAN single point with band energies, 2 runs (32 atoms, 3×3×3 k-mesh): 15 s (bands at 19 k-points) and 33 s (bands at 77 k-points) on 16 vCPUs (Intel Xeon).", "Together these used 38 vCPU-minutes."]}}